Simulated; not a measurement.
{"formula": "NaLa2USe6", "space_group": "R3", "property": "magnetic ground state among collinear orders", "method": {"name": "r²SCAN+rVV10", "program": "dft", "known_error": "On compounds of Ce, Yb and the actinides in our tests, it told rightly whether a magnet has a net moment or is an antiferromagnet in 29 of 41, and gave moments to 30 of 43 that have no magnetic order. Its competing phases and elements may have used any of our builds. Put on one zero, their energies agreed within 0.13 meV per atom in nine of ten, but about one magnetic run in fifty ended in another state."}, "notes": ["The moments are spins alone, and a site's is that within a sphere whose radius is about 0.4 of its atom's shortest bond.", "A label such as Se1 counts that element's sites, in the structure's order.", "The values with spin–orbit coupling rest on a further run, with no atom moved and the spins started along c. All the others leave it out. A small change in an actinide's spin doesn't show that the coupling matters little.", "A partly filled 5f shell has several states in r²SCAN, and a calculation can end in one that is up to 0.1 eV per atom above the lowest, with another gap and another ranking of the magnetic orders.", "The moments on uranium are the spins alone, without the orbital moment, which opposes the spin and is usually as large or larger. The real moments on uranium, and their order, may be quite different, or they may vanish.", "r²SCAN puts the filled 5f levels of uranium too high and the empty ones too low, so the real gap may be much wider than r²SCAN's.", "With spin–orbit coupling a gap in r²SCAN+rVV10 is usually too narrow, so it needn't be nearer the real one than the gap without."], "caution": "Some of these results are doubtful; see the notes after them.", "values": {"magnetic_order": "antiferromagnetic", "kind_of_order_is_decided_in_this_method": true, "net_moment_μB_per_formula_unit": 0.0, "site_moments_μB": {"U": [1.32, -1.32], "Se1": [0.05, -0.05], "Se2": [0.04, -0.04]}, "with_spin_orbit": {"sizes_of_spin_moments_μB": {"U": 1.2}}, "without_it_on_the_same_k_points": {"sizes_of_spin_moments_μB": {"U": 1.32}}, "list_of_orders": [{"order": "the ground state's order (spins opposed in none of the U–U pairs at 7.42 Å and all at 7.68 Å)", "energy_meV_per_magnetic_atom": -2.1}, {"order": "spins opposed in 2/3 of the U–U pairs at 7.42 Å and 2/3 at 7.68 Å", "energy_meV_per_magnetic_atom": -1.8}, {"order": "spins opposed in 2/3 of the U–U pairs at 7.42 Å and 1/3 at 7.68 Å", "energy_meV_per_magnetic_atom": -1.1}, {"order": "parallel spins", "energy_meV_per_magnetic_atom": 0}]}, "structure": {"cell": {"a": 7.42, "c": 19.136}, "sites": [["Na", "3a", 0, 0, 0], ["La", "3a", 0, 0, 0.2072], ["La", "3a", 0, 0, 0.7188], ["U", "3a", 0, 0, 0.5125], ["Se", "9b", 0.0104, 0.7178, 0.6028], ["Se", "9b", 0.0466, 0.3314, 0.1029]], "relaxed_in": "r²SCAN+rVV10", "starting_structure": "a calculated one from the Alexandria database"}, "ground_state": {"method": "r²SCAN+rVV10", "program": "dft", "energy_above_hull_meV_per_atom": 115}, "notes_on_the_results": {"notes": ["By their coarse meshes of k-points, the list's energies can be several meV off.", "Spins are parallel out to 7.42 Å, and opposed in all of the U–U pairs at 7.68 Å and in all at 10.68 Å. The spins form alternating (001) layers, 6.4 Å apart. With its spins parallel, the net moment is 1.00 μB per formula unit, which counts the spin outside the spheres too.", "This is the lowest state found from five collinear starts. The list's distances and energies, per U, are from rougher runs with fewer k-points, on the structure relaxed from parallel spins. With the full k-points, and relaxed only where that promised a gain, this state lies 2.1 meV per U below parallel spins. Relaxing this order promised next to no gain, so its structure is the one to which the parallel start relaxed. The list leaves out the state without moments, which lies at +674.", "The ground state's band edges weren't searched for again with spin–orbit coupling, so its gap with that may be too wide."]}}